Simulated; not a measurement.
{"formula": "CdTe", "space_group": "F-43m", "property": "point defect", "of": {"defect": "interstitial Te"}, "method": {"name": "HSE06 supercell at one k-point, with the atoms relaxed from where r²SCAN+rVV10 left them after a search in PBEsol, and corrected for its size, with r²SCAN+rVV10's changes of energy in a larger supercell of 128 atoms", "program": "VASP 6.6.1, with our DFT code for the band gap and the permittivities, and pydefect 0.10.1 for the correction", "known_error": "This sort of defect wasn't checked systematically, but donors' levels deeper than 0.1 eV were 0.3 eV from measured ones on average, and anion vacancies' 0.5 eV; those tests had no larger supercell and no relaxation in the hybrid."}, "notes": ["Charges from +2 to −2 were calculated, in a supercell of 54 atoms whose images lie 13.8 Å apart. There, at one mean-value k-point, away from Γ, VASP relaxed 19 defect structures with PBEsol, and then, with r²SCAN+rVV10, the best at each charge that the defect held. A relaxation stops, often at its first step in the second functional, once it is predicted to gain under 4 meV more in the first or 8 meV in the second, and that gain is counted. One that runs out of steps may have up to 50 meV left. The size correction (after Kumagai and Oba) uses a static permittivity of 10.5.", "Each charge's spin was chosen in PBEsol, at a k-point that splits degenerate levels, so a higher one may be the true one. Only the nearest neighbours are listed, so longer bonds may be left out.", "The remaining notes are on the crystal's structure and ground state.", "Without spin–orbit coupling, a narrow gap in r²SCAN+rVV10 of a compound of Sb, Te, Hg or Tl can be too wide as well as too narrow.", "With spin–orbit coupling a gap in r²SCAN+rVV10 is usually too narrow, so it needn't be nearer the real one than the gap without."], "caution": "Some of these results are doubtful; see the notes after them.", "structure": {"cell": {"a": 6.52}, "sites": [["Cd", "4a", 0, 0, 0], ["Te", "4c", 0.25, 0.25, 0.25]], "relaxed_in": "r²SCAN+rVV10", "starting_structure": "a measured one from the Crystallography Open Database"}, "values": {"host_band_gap_eV": 1.57, "stable_charges": [2, 1, 0], "transition_levels": [{"charges": "+2/+1", "above_valence_band_eV": 0.1, "below_conduction_band_eV": 1.47}, {"charges": "+1/0", "above_valence_band_eV": 0.37, "below_conduction_band_eV": 1.2}], "capture_of_a_carrier": {"charge_before": 1, "captures": "electron", "zero_phonon_line_eV": 1.2, "relaxation_energy_eV": 0.21, "mean_phonon_energy_meV": 17, "huang_rhys_factor": 12.7, "classical_barrier_to_nonradiative_capture_eV": 1.14, "emission_peak_if_radiative_eV": 0.99, "emission_width_at_300_K_eV": 0.25}}, "ground_state": {"method": "r²SCAN+rVV10", "program": "our DFT code", "energy_above_hull_meV_per_atom": 0, "magnetic_order": "none"}, "notes_on_the_results": {"notes": ["VASP then relaxed the perfect cell and five of the defect's structures in HSE06, on the same lattice but without dispersion forces. The perfect cell's atoms hardly moved. The valence-band top is the perfect cell's highest level, moved by r²SCAN's step from its k-point to the true top, and the gap of 1.6 eV is HSE06's by our DFT code. These values leave out spin–orbit coupling, which narrows the ground state's gap by 0.26 eV.", "With r²SCAN+rVV10, VASP also relaxed the states that are stable or nearly so in a larger supercell, of 128 atoms whose images lie 18.4 Å apart, and corrected them likewise. That changed their energies by +0.15 eV at +2, +0.17 eV at +1 and +0.15 eV at 0. HSE06 wasn't run in that cell, and its energies at those charges are given the same changes.", "As the Fermi level rises through the gap, the defect's charge goes from +2 to +1, then 0. (+2/+1) lies 0.10 eV above the valence-band top and 1.47 eV below the conduction-band bottom. (+1/0) lies 0.37 eV above the valence-band top and 1.20 eV below the conduction-band bottom. No negative state was found to be stable in the gap.", "Counting from the valence-band top, the study from r²SCAN+rVV10's energies, in the same gap, has (+1/0) at 0.36 eV.", "At a charge of 0, it has 3 Cd at 2.72 to 3.04 Å and 2 Te at 2.85 to 3.23 Å, and one Te atom has moved 1.4 Å away from it. At a charge of +1, with one unpaired electron and 73% of the atoms' spin on two Te, it has 2 Te at 2.75 to 3.30 Å and 3 Cd at 2.80 to 3.13 Å, and one Te atom has moved 1.4 Å away from it. At a charge of +2, it has 3 Te at 2.86 Å and 3 Cd at 3.10 to 3.14 Å.", "The defect's own relaxation in HSE06 gained 0.02 eV at +2, 0.02 eV at +1, 0.02 eV at 0, 0.01 eV at −1 and 0.01 eV at −2.", "At a charge of +1 the defect can capture an electron from the conduction-band bottom, which frees 1.20 eV. The atoms then move, by 3.8 amu^½ Å in mass-weighted distance, and give 0.21 eV to phonons, so the emission peaks at 0.99 eV. Of that relaxation, 0.07 eV is the correction for the cell's size, mostly for the ions' polarisation beyond it. The motion and its forces are only those within the cell. By the forces that set off that motion, the phonons' mean energy is 17 meV, and so the Huang–Rhys factor is 13. That makes the band 0.14 eV wide at half its height in the cold, and 0.25 eV at 300 K. The two states' parabolas cross 1.1 eV up, which is the classical barrier to capture without light. Any error in HSE06's gap passes into these energies. Stiff modes rule the phonons' mean energy, so the Huang–Rhys factor is a lower bound. In our one test, HSE06 put the emission of C in GaN 0.6 eV too low.", "That near the valence-band top, and at so high a charge, (+2/+1) may not lie in the gap at all, given the error of the correction for the cell's size."]}, "run_times": {"this_property": ["Our DFT code, r²SCAN single point, 2 runs (2 atoms): 2 s (5×5×5 k-mesh) and 3 s (8×8×8 k-mesh) on 4 vCPUs (Intel Xeon 6975P-C).", "Our DFT code, r²SCAN single point with band energies, 3 runs (2 atoms): from 3 s (7×7×7 k-mesh, bands at 4 k-points) to 5 s (5×5×5 k-mesh, bands at 2 k-points) on 4 vCPUs, summing to 12 s.", "Our DFT code, HSE06 single point (2 atoms, 6×6×6 k-mesh): 4 s on 16 vCPUs (AMD EPYC).", "Our DFT code, r²SCAN DFPT Γ-point phonons, permittivity and Born charges with their ground state (2 atoms, 7×7×7 k-mesh, 10×10×10 k-mesh for the density and further k-points of its own for the field's response): 36 s on 4 vCPUs (AMD EPYC).", "pydefect, finite-size charge corrections, 24 runs: 2 to 3 s each on 4 vCPUs, summing to 52 s.", "Its runs, timed or not, include those on the perfect crystal, and the semilocal search for the defect's structures."]}}